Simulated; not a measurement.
{"formula": "RuRhZnSb", "space_group": "F-43m", "property": "Mössbauer parameters", "of": {"nucleus": "99Ru"}, "method": {"name": "r²SCAN", "program": "dft", "known_error": "In our tests its isomer shifts missed 11 measured ones by 0.06 mm/s on average, of a range of 1.9."}, "notes": ["The parameters are for atoms at rest. Velocities are for the γ ray of 89.4 keV.", "The isomer shift is against Ru metal, from the density at the nucleus by a straight line that is fitted to the measured shifts of 11 sites. Four of those are complex ions, which we calculated in salts of our own choice.", "The values leave out spin–orbit coupling."], "structure": {"cell": {"a": 6.21}, "sites": [["Ru", "4a", 0, 0, 0], ["Rh", "4b", 0.5, 0.5, 0.5], ["Zn", "4c", 0.25, 0.25, 0.25], ["Sb", "4d", 0.75, 0.75, 0.75]], "relaxed_in": "r²SCAN", "starting_structure": "a calculated one from the Alexandria database"}, "values": {"sites": {"Ru": {"isomer_shift_mm_per_s": -0.78, "quadrupole_coupling_mm_per_s": 0}}}, "ground_state": {"method": "r²SCAN", "program": "dft", "energy_above_hull_meV_per_atom": 99, "magnetic_order": "none"}, "notes_on_the_results": {"notes": ["By Löwdin's projections, Ru's d orbitals hold 7.83 electrons. These counts move charge from anions to cations, so they compare only between sites with like neighbours, and to about 0.03 electron."]}, "run_times": {"this_property": ["r²SCAN single point with electric field gradients, 2 runs (4 atoms): 14 s (19×19×19 k-mesh) and 26 s (26×26×26 k-mesh) on 4 vCPUs (AMD EPYC).", "r²SCAN single point (4 atoms, 15×15×15 k-mesh): 29 s on 4 vCPUs (Intel Xeon).", "Together these used 4.6 vCPU-minutes."]}}